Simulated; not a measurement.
{"formula": "ZrCuIn", "space_group": "P6_3mc", "property": "Bader charges", "method": {"name": "r²SCAN, with Bader's analysis of the density", "program": "our DFT code", "known_error": "In our tests on over 100 crystals, our DFT code's and VASP's mean charges of an element differed by 0.01 e in the median, and by about 0.3 e at most, in perchlorates, where our DFT code's match a calculation with all the electrons."}, "notes": ["A Bader charge is not an oxidation state: in a salt it's usually smaller, and in an alloy it also counts how the atoms share the space.", "Our own script averages the atoms' charges, and gives any maximum of the density on a bond between two like atoms of a non-metal or metalloid to those atoms.", "Electrons between the atoms, as in an electride, count as an atom's unless the density has a maximum there."], "values": {"mean_charges_e": {"Zr": 1.43, "Cu": -0.82, "In": -0.61}, "mean_basin_volumes_Å3": {"Zr": 16.1, "Cu": 17.8, "In": 23.1}}, "structure": {"cell": {"a": 4.411, "c": 6.769}, "sites": [["Zr", "2a", 0, 0, 0], ["Cu", "2b", "1/3", "2/3", 0.173], ["In", "2b", "1/3", "2/3", 0.764]], "relaxed_in": "r²SCAN", "starting_structure": "a calculated one from the Alexandria database"}, "ground_state": {"method": "r²SCAN", "program": "our DFT code", "energy_above_hull_meV_per_atom": 21, "magnetic_order": "none"}, "notes_on_the_results": {"notes": ["The remaining notes are on the crystal's structure and ground state.", "Another structure of this formula, one built by analogy with a form of ZrAuIn, in space group F-43m, lies 15 meV per atom below the crystal."]}, "run_times": {"this_property": ["Our DFT code, r²SCAN single point with Bader charges (6 atoms, 968 k-points): 32 s on 4 vCPUs (Intel Xeon)."]}}